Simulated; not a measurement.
{"formula": "Ti4CuInN2", "space_group": "P-6m2", "property": "optical response and colour of a metal", "method": {"name": "r²SCAN", "program": "dft", "known_error": "In our tests on 21 metals, its reflectance near 633 nm missed the measured one by 4 percentage points in the median, but by 19 to 28 in copper, TiN and AuAl₂, and in an earlier test by 38 in VN."}, "notes": ["The spectrum is that of independent particles, without local fields or spin–orbit coupling. The free electrons' damping isn't calculated, but taken as 0.1 eV. The transitions between bands are smeared by 0.1 eV, and their lifetimes, which would smooth peaks and dips, are left out.", "A reflectance is a flat surface's at normal incidence, and the colour is that of its mirror reflection in daylight. They and ε are means over polarisations. The film is free-standing and has that mean ε, and the sunlight is AM1.5G. The sphere is far smaller than the wavelength, and a value for a range is a mean over photon energy. The dip is the lowest clear local minimum from 390 to 750 nm, and its place is only rough.", "The lowest plasmon is taken as the first energy at which ε₁ rises through zero with an ε₂ under 2, or under 5 if that zero is sharp. The strongest peak of energy loss can lie far higher. Over 8 eV ε₁ often grazes zero, so the plasmon can be many eV wide, and another zero could have counted. Its energy hasn't been tested against measurement."], "values": {"unscreened_plasma_energy_of_free_electrons_eV": 3.1, "least_unscreened_plasma_energy_over_polarisations_eV": 2.22, "polarisation_of_plasmon_and_onset": "across c", "lowest_plasmon_eV": 14.79, "interband_onset_eV": null, "reflectance_percent": {"450 nm": 50, "550 nm": 50, "633 nm": 50, "650 nm": 50}, "permittivity_at_633_nm": {"ε1": 3.8, "ε2": 20}, "dip_in_reflectance": {"wavelength_nm": 580, "reflectance_percent": 48}, "interband_ε2": {"0.5 eV": 36, "0.75 eV": 42, "1 eV": 47, "1.25 eV": 32, "1.5 eV": 24, "2 eV": 19, "3 eV": 14, "5 eV": 11}, "colour_CIELAB": {"L*": 76, "a*": -2, "b*": 0, "C*": 2}, "sunlight_absorbed_by_an_opaque_piece_percent": 45, "daylight_through_a_10_nm_film_percent": 23, "width_of_hyperbolic_range_eV": 0.0, "absorption_of_a_small_sphere_in_water_um2_per_um3": {"400 to 700 nm": 14, "700 to 1350 nm": 5.4}, "mean_interband_ε2_from_800_to_2500_nm": 38}, "structure": {"cell": {"a": 3.028, "c": 13.449}, "sites": [["Ti", "2g", 0, 0, 0.3215], ["Ti", "2h", "1/3", "2/3", 0.1531], ["Cu", "1a", 0, 0, 0], ["In", "1d", "1/3", "2/3", 0.5], ["N", "2i", "2/3", "1/3", 0.2379]], "relaxed_in": "r²SCAN", "starting_structure": "a calculated one from the Open Quantum Materials Database"}, "ground_state": {"method": "r²SCAN", "program": "dft", "energy_above_hull_meV_per_atom": 62, "magnetic_order": "none"}, "notes_on_the_results": {"notes": ["The free electrons' plasma energy is 3.10 eV (3.5 across c and 2.2 along c). The plasmon is given for light polarised across c, where the crystal conducts best. That polarisation's ε₁ first rises through zero at 0.47 eV, but with an ε₂ of 42 that is too damped to count as a plasmon. The lowest zero that is sharp, or has little loss, is the plasmon at 14.79 eV.", "Up to 8 eV, the mean ε₂ of the transitions between bands has local peaks of 53 at 0.9 eV and 12 at 4.8 eV. For light polarised across c, the ε₂ of the transitions between bands is already over 1 at 0.3 eV, the lowest energy that is looked at, so no onset is given. A clear window, in which it stays under 1 just above the plasmon, is looked for only where the plasmon lies under 5 eV.", "At 633 nm, depending on the polarisation, it reflects 52% across c and 47% along c, a contrast of 6 points by the unrounded values.", "The absorption of a small sphere of it in water has no strong, clear peak between 0.5 and 5 eV, but rises to 46 μm² per μm³ by 5 eV. The sphere's plasmon needs ε₁ near −3.5 and a small ε₂.", "From 2.38 eV to 3.59 eV, ε₁ is negative for one polarisation and positive for another, and that is the widest of several such stretches. But to count as hyperbolic it has to be larger in size than ε₂ in both, and no such range is 0.05 eV wide. Within that stretch it comes nearest at 3.16 eV, where ε is −2.8 + 15i across c and 2.1 + 12i along c."]}, "run_times": {"this_property": ["r²SCAN single point with independent-particle optics (8 atoms, 784 k-points, 100 bands, k·p interpolation between the k-points): 51 s on 4 vCPUs (AMD EPYC)."]}}